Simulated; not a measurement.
{"formula": "NaTlMg2F6", "space_group": "P4/mmm", "property": "band gap", "method": {"name": "HSE06, without phonons or spin–orbit coupling, but for the values that name the coupling", "program": "dft", "known_error": "In our tests on ten halides of Tl or Pb, HSE06 without spin–orbit coupling missed the measured gap by 0.3 eV on average, either way."}, "notes": ["The change that spin–orbit coupling makes to the gap is from HSE06 made self-consistent with it.", "In our tests on five halides of Tl or Pb, HSE06's gap with the coupling was 0.4 to 1.0 eV narrower than the measured one."], "values": {"band_gap_eV": 5.65, "gap_type": "direct", "valence_top_at": "X", "conduction_bottom_at": "X", "least_direct_gap_eV": 5.65, "band_gap_with_spin_orbit_eV": 5.36, "least_direct_gap_with_spin_orbit_eV": 5.36}, "structure": {"cell": {"a": 3.984, "c": 7.974}, "sites": [["Na", "1a", 0, 0, 0], ["Tl", "1b", 0, 0, 0.5], ["Mg", "2h", 0.5, 0.5, 0.2424], ["F", "1c", 0.5, 0.5, 0], ["F", "1d", 0.5, 0.5, 0.5], ["F", "4i", 0, 0.5, 0.2342]], "relaxed_in": "r²SCAN", "starting_structure": "a calculated one, made by putting other elements into a structure from the Materials Project or the Crystallography Open Database and relaxing it with the learned potential PET-OMat"}, "ground_state": {"method": "r²SCAN", "program": "dft", "energy_above_hull_meV_per_atom": 27, "band_gap_eV": 5.02, "band_gap_with_spin_orbit_eV": 4.7, "magnetic_order": "none"}, "notes_on_the_results": {"notes": ["The valence bands are as high at R, to within 0.01 eV."]}, "run_times": {"this_property": ["HSE06 single point with band energies, 2 runs (10 atoms, 75 k-points): 8 s (bands at 2 k-points) and 10 s (bands at 3 k-points) on 16 vCPUs (Intel Xeon).", "HSE06+SOC single point with band energies (10 atoms, 75 k-points, bands at 2 k-points): 80 s on 16 vCPUs (Intel Xeon).", "Together these used 26 vCPU-minutes."]}}